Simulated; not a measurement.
{"material": "amorphous SiO₂/largely crystalline HfO₂ with an oxide layer of 50% B and 50% Pa, at 3.6×10¹⁴ cations/cm²", "family": "thinner and thicker dipole layers between amorphous silica and largely crystalline hafnia", "design": {"dopant": "Pa", "codopant": "B", "share": 50, "cations": 4}, "added_cations_1e14_per_cm2": {"B": 1.81, "Pa": 1.81}, "method": "Learned potentials made this structure. NEP89 quenched the two films, and PET-MAD relaxed them, and then, with every mass set to 25 u, melted the middle of the stack at 5000 K, held it at 3200 K for 4.5 ps, cooled it to 1400 K in 9 ps and then to 100 K, and relaxed it. r²SCAN at 500 eV (PAW, Γ point, dipole correction) then relaxed it for up to 12 steps, towards 0.12 eV/Å. Atoms tagged 0 stayed where the potentials put them, and those tagged 2 moved as one body. The undoped stacks' and crystalline oxides' values were calculated beforehand in the DFT code, with the same PAW files. A threshold shift is the vacuum step of a blank, which is the same stack with a layer of HfO₂, less this stack's. The blank's layer has as many cations as this one. What HSE06 adds to the blank is taken from a blank with eight. No cell was tested for whether bonds still join the silica to the hafnia.", "check_against_measurements": "At this dose the method failed its check. With La, Al and Y, mean shifts from the blank were 0.165 V off, where predicting no shift gives 0.166, though the three came out in the measured order. From the stack with no layer, which wasn't the check's zero, they were 0.05 V off. The measured values were interpolated or scaled from other doses, and the other elements and quantities are unchecked at this one. No measured shift was compared for B. No measured shift was compared for Pa.", "limits": "There is no silicon channel, gate metal or fixed charge, and the layer was put at the interface by hand. The potentials have no explicit long-range electrostatics. PET-MAD's energies favour large dipoles more than r²SCAN's do, so it probably exaggerates differences between layers. The slab's free faces can set its gap. The melt's height is fixed by an assumed volume for each oxide, which the added thickness mostly repeats.", "note": "This is one small glass. Its step scatters from glass to glass by 0.6 to 1.2 V, depending on the layer, so only the mean of many is a prediction. A state's shares are as the DFT code divides it among the atoms, and another division would give other shares.", "zero_of_the_shifts": "The blank only adds HfO₂ to HfO₂, which should shift nothing, yet its vacuum step lies 0.21 ± 0.05 V from that of the stack with no layer, for an unknown cause. So the zero of these shifts is unsure by about that much, and those from the blank were mostly more negative than the measured ones.", "threshold_shift_of_all_cells_V": {"mean": -0.231, "standard_error": 0.065, "cells": 126, "mean_from_the_stack_with_no_layer": -0.014}, "r2SCAN": {"vacuum_step_hafnia_less_silica_eV": -0.918, "slab_gap_eV": 2.771, "highest_filled_state_shares": {"Si": 0.0, "O": 0.95, "Hf": 0.04, "Pa": 0.01, "B": 0.0}, "lowest_empty_state_shares": {"Si": 0.0, "O": 0.13, "Hf": 0.04, "Pa": 0.83, "B": 0.0}, "threshold_shift_V": -0.66, "largest_force_left_eV_per_angstrom": 0.12, "dopants": {"B": {"effective_coordination_number": 2.92, "oxygen_bond_angstrom": 1.372, "share_of_its_oxygens_on_Si": 0.83, "share_of_its_oxygens_on_Hf": 0.17}, "Pa": {"effective_coordination_number": 4.96, "oxygen_bond_angstrom": 2.172, "share_of_its_oxygens_on_Si": 0.18, "share_of_its_oxygens_on_Hf": 0.91}}, "Si_O_Si_bridges": 39, "oxygens_on_one_Si": 17, "O_O_bonds": 0}, "structure_from_the_learned_potentials": {"cell_angstrom": [10.5, 10.5, 28.0], "elements": "Si O O O O Si O Si O O O O O O O O Si O O O O Si Si O Si Si Si Si O O O O O O O O O Si O O O Si Si O O O Si O Si Si Si Si O O Si O O O O O O O Si Si O O Si Si O Si O O O O O O O Hf O O O O O O Hf Hf Hf Hf Hf Hf Hf O O Hf Hf Hf Hf Hf Hf Hf Hf Hf Hf O O O O O Hf O O O Hf O O Hf O O O O O O O O O O O O O Hf O O Hf O O O O O Hf O O O O O O Pa O B O Pa O O O O O B", "tags": "000001100110010111111111100010001000000110111110011101001001010011111110221112121112121112222121111112212212211121221112221222122211222211122112111111111111", "positions_angstrom": [[9.438, 1.567, 7.385], [3.667, 6.087, 7.544], [10.252, 8.343, 5.764], [7.912, 2.169, 7.537], [0.241, 3.894, 8.666], [8.458, 7.888, 12.237], [6.227, 2.686, 13.742], [0.986, 3.529, 7.292], [6.335, 0.138, 7.299], [6.073, 4.192, 11.263], [6.961, 1.71, 11.438], [3.45, 8.221, 9.067], [4.907, 9.695, 5.407], [10.134, 0.349, 11.36], [9.073, 8.654, 8.263], [8.325, 3.813, 12.6], [8.996, 4.976, 13.516], [9.016, 0.777, 19.11], [1.482, 6.45, 12.535], [2.778, 1.194, 13.138], [8.731, 6.403, 12.789], [6.161, 8.107, 10.458], [7.497, 3.523, 11.238], [7.028, 10.039, 15.239], [9.862, 4.792, 9.668], [6.342, 1.71, 7.654], [2.511, 9.424, 8.477], [1.383, 8.343, 5.968], [8.961, 9.12, 13.121], [2.467, 2.821, 7.415], [5.47, 8.047, 7.348], [5.261, 2.635, 6.838], [3.432, 4.092, 17.38], [9.355, 0.16, 6.604], [1.267, 4.969, 6.618], [10.402, 2.577, 6.529], [9.43, 6.233, 9.004], [3.481, 10.419, 5.819], [10.253, 1.352, 8.778], [5.858, 9.76, 10.356], [5.15, 6.931, 9.871], [2.72, 5.62, 6.298], [1.67, 7.101, 14.073], [9.358, 8.046, 10.885], [5.937, 1.765, 9.202], [10.498, 2.659, 15.966], [2.926, 1.955, 11.735], [7.583, 8.795, 6.019], [6.082, 9.27, 6.484], [5.686, 0.874, 10.507], [6.983, 1.396, 13.173], [8.847, 7.641, 9.425], [2.229, 6.995, 5.534], [8.554, 1.133, 13.396], [9.071, 9.065, 6.675], [2.196, 9.582, 5.249], [2.226, 9.525, 16.504], [1.453, 8.596, 7.574], [3.56, 4.339, 5.631], [7.273, 7.689, 9.404], [3.37, 10.364, 7.459], [1.638, 10.161, 9.61], [4.518, 7.212, 8.356], [3.714, 2.834, 6.318], [3.276, 3.508, 11.994], [8.517, 3.883, 10.034], [9.74, 0.065, 12.968], [7.874, 9.543, 16.508], [6.899, 9.884, 17.784], [0.597, 0.819, 10.118], [4.229, 1.232, 11.022], [3.457, 1.497, 5.388], [0.23, 9.862, 20.725], [3.735, 2.089, 20.933], [0.154, 4.65, 13.323], [0.123, 7.431, 17.734], [5.92, 5.859, 18.908], [7.233, 0.616, 22.314], [7.825, 7.873, 16.553], [7.229, 9.862, 20.726], [1.616, 1.925, 10.747], [8.699, 5.122, 15.058], [7.761, 2.28, 17.457], [5.481, 7.023, 22.744], [7.201, 7.489, 18.551], [3.733, 0.615, 22.312], [9.566, 6.638, 16.193], [7.114, 4.235, 18.196], [2.701, 1.996, 17.839], [1.982, 8.454, 21.209], [8.982, 3.207, 21.229], [8.98, 4.581, 22.698], [1.983, 1.766, 22.749], [7.082, 1.077, 18.876], [5.482, 8.453, 21.209], [0.097, 9.409, 18.434], [2.404, 10.345, 14.584], [4.944, 4.025, 12.972], [3.862, 5.52, 18.722], [4.482, 5.386, 15.683], [9.943, 2.148, 17.933], [7.231, 5.873, 22.324], [3.731, 5.873, 22.323], [4.125, 0.661, 18.186], [8.981, 7.022, 22.744], [5.48, 9.827, 22.676], [5.937, 0.165, 13.338], [1.98, 4.581, 22.698], [5.483, 3.205, 21.23], [2.418, 5.939, 14.96], [0.196, 7.284, 14.738], [1.993, 8.788, 19.076], [0.231, 5.872, 22.322], [0.247, 5.099, 10.984], [3.73, 4.613, 20.744], [0.232, 0.616, 22.312], [6.093, 4.691, 16.569], [1.033, 0.817, 18.162], [8.855, 8.473, 19.185], [0.231, 4.614, 20.742], [5.481, 4.581, 22.698], [7.232, 4.615, 20.743], [2.037, 6.014, 19.159], [0.232, 2.091, 20.934], [8.984, 9.826, 22.677], [1.98, 7.022, 22.742], [3.638, 3.767, 14.704], [3.732, 7.337, 20.927], [0.231, 7.336, 20.926], [8.982, 8.452, 21.209], [8.495, 5.887, 18.104], [9.143, 3.644, 19.071], [1.984, 3.205, 21.229], [8.983, 1.765, 22.751], [7.231, 7.336, 20.926], [7.234, 2.091, 20.935], [0.39, 5.076, 16.733], [9.408, 9.972, 16.737], [0.256, 5.381, 18.717], [5.485, 1.766, 22.751], [1.983, 9.828, 22.677], [1.24, 3.303, 18.664], [4.029, 6.863, 17.149], [3.727, 9.861, 20.724], [5.224, 5.706, 13.901], [1.552, 3.722, 15.269], [2.448, 8.484, 13.893], [0.686, 5.418, 12.229], [5.811, 2.923, 19.134], [3.732, 9.095, 17.782], [5.384, 8.378, 19.091], [0.483, 0.126, 13.958], [2.456, 1.766, 15.931], [6.844, 7.937, 11.923], [4.574, 9.971, 15.228], [5.77, 10.18, 14.66]]}, "structure_after_r2SCAN": {"cell_angstrom": [10.5, 10.5, 28.0], "elements": "Si O O O O Si O Si O O O O O O O O Si O O O O Si Si O Si Si Si Si O O O O O O O O O Si O O O Si Si O O O Si O Si Si Si Si O O Si O O O O O O O Si Si O O Si Si O Si O O O O O O O Hf O O O O O O Hf Hf Hf Hf Hf Hf Hf O O Hf Hf Hf Hf Hf Hf Hf Hf Hf Hf O O O O O Hf O O O Hf O O Hf O O O O O O O O O O O O O Hf O O Hf O O O O O Hf O O O O O O Pa O B O Pa O O O O O B", "tags": "000001100110010111111111100010001000000110111110011101001001010011111110221112121112121112222121111112212212211121221112221222122211222211122112111111111111", "positions_angstrom": [[9.438, 1.567, 7.385], [3.667, 6.087, 7.544], [10.252, 8.343, 5.764], [7.912, 2.169, 7.537], [0.241, 3.894, 8.666], [8.425, 7.864, 12.216], [6.149, 2.677, 13.699], [0.986, 3.529, 7.292], [6.335, 0.138, 7.299], [6.046, 4.212, 11.245], [6.894, 1.708, 11.405], [3.45, 8.221, 9.067], [4.907, 9.695, 5.407], [10.06, 0.315, 11.319], [9.073, 8.654, 8.263], [8.291, 3.762, 12.569], [8.935, 4.942, 13.475], [8.845, 0.772, 19.013], [1.375, 6.473, 12.515], [2.756, 1.186, 13.081], [8.682, 6.357, 12.724], [6.143, 8.098, 10.444], [7.453, 3.517, 11.206], [6.896, 10.029, 15.133], [9.843, 4.784, 9.655], [6.342, 1.71, 7.654], [2.511, 9.424, 8.477], [1.383, 8.343, 5.968], [8.919, 9.093, 13.11], [2.467, 2.821, 7.415], [5.47, 8.047, 7.348], [5.261, 2.635, 6.838], [3.198, 4.079, 17.249], [9.355, 0.16, 6.604], [1.267, 4.969, 6.618], [10.402, 2.577, 6.529], [9.43, 6.233, 9.004], [3.481, 10.419, 5.819], [10.253, 1.352, 8.778], [5.844, 9.743, 10.318], [5.142, 6.915, 9.864], [2.72, 5.62, 6.298], [1.533, 7.13, 14.049], [9.336, 8.035, 10.878], [5.914, 1.762, 9.188], [10.406, 2.662, 15.938], [2.892, 1.935, 11.673], [7.583, 8.795, 6.019], [6.082, 9.27, 6.484], [5.64, 0.852, 10.475], [6.901, 1.389, 13.124], [8.834, 7.635, 9.417], [2.229, 6.995, 5.534], [8.467, 1.104, 13.345], [9.071, 9.065, 6.675], [2.196, 9.582, 5.249], [2.089, 9.549, 16.466], [1.453, 8.596, 7.574], [3.56, 4.339, 5.631], [7.261, 7.677, 9.392], [3.37, 10.364, 7.459], [1.62, 10.15, 9.602], [4.518, 7.212, 8.356], [3.714, 2.834, 6.318], [3.272, 3.486, 11.88], [8.481, 3.892, 10.011], [9.662, 0.05, 12.923], [7.711, 9.526, 16.416], [6.737, 9.89, 17.679], [0.563, 0.792, 10.11], [4.156, 1.172, 10.934], [3.457, 1.497, 5.388], [0.043, 9.876, 20.622], [3.547, 2.102, 20.83], [0.101, 4.635, 13.312], [-0.055, 7.416, 17.686], [5.74, 5.844, 18.822], [7.046, 0.63, 22.211], [7.638, 7.86, 16.454], [7.041, 9.876, 20.624], [1.548, 1.911, 10.746], [8.597, 5.097, 15.007], [7.616, 2.29, 17.386], [5.293, 7.037, 22.642], [7.026, 7.477, 18.476], [3.545, 0.628, 22.209], [9.4, 6.642, 16.135], [6.952, 4.235, 18.107], [2.569, 1.972, 17.784], [1.794, 8.467, 21.106], [8.794, 3.22, 21.126], [8.792, 4.594, 22.595], [1.795, 1.78, 22.646], [6.903, 1.078, 18.778], [5.294, 8.467, 21.106], [-0.071, 9.42, 18.351], [2.311, 10.388, 14.552], [4.874, 4.029, 12.929], [3.693, 5.472, 18.615], [4.347, 5.428, 15.582], [9.792, 2.161, 17.883], [7.043, 5.887, 22.221], [3.543, 5.887, 22.22], [4.002, 0.65, 18.095], [8.793, 7.036, 22.641], [5.292, 9.841, 22.573], [5.83, 0.168, 13.236], [1.792, 4.594, 22.595], [5.295, 3.219, 21.127], [2.265, 5.966, 14.947], [0.049, 7.298, 14.695], [1.825, 8.797, 18.983], [0.043, 5.886, 22.219], [0.226, 5.057, 10.972], [3.542, 4.627, 20.641], [0.045, 0.63, 22.209], [5.922, 4.681, 16.484], [0.869, 0.826, 18.072], [8.673, 8.478, 19.085], [0.043, 4.628, 20.64], [5.294, 4.595, 22.595], [7.044, 4.629, 20.64], [1.899, 6.022, 19.077], [0.044, 2.105, 20.831], [8.797, 9.839, 22.574], [1.793, 7.036, 22.64], [3.526, 3.809, 14.603], [3.544, 7.35, 20.824], [0.043, 7.35, 20.823], [8.794, 8.466, 21.106], [8.302, 5.894, 18.011], [8.985, 3.672, 18.975], [1.796, 3.219, 21.126], [8.795, 1.779, 22.648], [7.044, 7.35, 20.823], [7.046, 2.105, 20.832], [0.241, 5.078, 16.693], [9.248, 9.932, 16.652], [0.112, 5.42, 18.665], [5.297, 1.779, 22.648], [1.795, 9.842, 22.574], [1.133, 3.284, 18.67], [3.899, 6.862, 17.085], [3.539, 9.875, 20.621], [5.125, 5.745, 13.818], [1.436, 3.766, 15.275], [2.32, 8.506, 13.88], [0.618, 5.413, 12.212], [5.615, 2.932, 19.022], [3.575, 9.086, 17.735], [5.205, 8.386, 18.994], [0.407, 0.157, 13.906], [2.352, 1.787, 15.866], [6.815, 7.93, 11.909], [4.447, 9.974, 15.124], [5.641, 10.178, 14.548]]}, "run_times": ["melt and quench of 2 cells with the learned potential PET-MAD, 64 runs (156 atoms): 2,902 to 4,770 s each on 4 vCPUs (AMD EPYC).", "r²SCAN relaxation, 127 runs (156 atoms): 248 to 3,036 s each on 16 vCPUs (AMD EPYC, Intel Xeon).", "HSE06 single point, 4 runs (156 atoms): 382 to 562 s each on 16 vCPUs (AMD EPYC)."]}